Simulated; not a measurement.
{"film": "amorphous Ga–Zn oxide (Ga:Zn = 1:1)", "defect": "one added H", "method": "Plane-wave PAW DFT in VASP 6.6.1, with the potentials In_d, Ga_d_GW, Zn, O and H, at 450 eV, in a periodic amorphous cell of about 72 metal atoms, made self-consistent at the one k-point (¼, ¼, ¼). Each run begins with a rough one in PBEsol, which in a charged cell gives a BRMIX warning, as it starts from neutral atoms. Every run is a single point at a structure that r²SCAN relaxed in our DFT code, in a cell that a learned potential had quenched. A defect's structure is a minimum from a search about one site. It needn't be the lowest there, nor its charge the stable one. The cell has one defect for about 100 O, and a uniform background cancels any charge. Its O are matched to the perfect film's by the least movement, which also names any vacant site, and a distance from the defect is from the nearest of that site and its H. r²SCAN and LAK are meta-GGAs, and HSE06 is a screened hybrid. A quadrupole coupling, as NMR sees it, is C_Q = eQV_zz/h, where V_zz is the largest principal value in size of the electric field gradient at the nucleus, with the atoms at rest and no spin. η is that tensor's asymmetry, from 0 to 1, and near 1 the sign of C_Q means little. Q is 2.85783 for ²H, −25.58 for ¹⁷O, 772 for ¹¹⁵In, 107 for ⁷¹Ga and 122 for ⁶⁷Zn, in mb (Pyykkö, Mol. Phys. 116, 1328, 2018), the last good to 8%. The cores are frozen, so their polarisation is left out. The atoms described are any H, any hydroxyl's O, the nearest metal to any H on metal and, where electrons are trapped, the nearby metal or pair of metals whose spheres gain most s electrons in r²SCAN. Beside an H, those must also match the metals that hold the electrons in our DFT code. If that leaves no O or no metal, the most changed one is added, which is that within 4 Å whose 1s level the defect moves most, up or down. In, Ga and Zn count as bonded to O within 2.65, 2.35 and 2.5 Å, and to H within 2.45, 2.2 and 2.25, and H to O within 1.3.", "film's_making": "The film is modelled by 8 cubic, periodic and stoichiometric cells of 162 atoms, with no surface and no hydrogen of their own. A learned potential cooled each from a melt, at 10 K/ps from 1,900 to 700 K, at no pressure. r²SCAN relaxed the cells to zero pressure, though a cube keeps a shear stress of about 1 GPa, and aged them: it put a vacancy (neutral, and +2) or a proton at each O, or a hydride beside each metal atom, relaxed, undid that and relaxed again, and kept any form that was over 0.04 eV lower with no O–O or metal–metal bond. A wider search can still find lower ones. A sputtered or ALD film isn't made so, and its structure may differ.", "known_errors": "Against PySCF's r²SCAN with all electrons in 11 small molecules, the gradients at In, Ga and Zn were on average 10 to 12% too small with the usual potentials, and 2 to 4% with semicore ones, which free the next s and p shells. With either they were about 4% too small at O, and 3% too large at H. In four cells of amorphous InGaZnO₄, semicore potentials raised In's by 10%, Ga's by 9% and Zn's by 4%. No value here is corrected for that. In five defects' cells with the usual potentials, a cutoff of 600 eV or four k-points moved an element's in r²SCAN by under 1% on average. No larger cell was tried, and no second code has repeated a film.", "lab_check": "Against seven measured couplings of Zn, Ga and O in crystalline oxides and hydroxides, r²SCAN's median miss was 20%, which misses our bar of 15%, LAK's 20% and HSE06's 18%. r²SCAN's were 20 to 26% too small at three Ga, 43% at the one Zn, and up to 17% too large at three O. With semicore potentials, which we tried afterwards, its median miss was 18%. We found none at In or H, or in a film.", "series": "Quadrupole couplings: added H atoms in amorphous Ga–Zn oxide (Ga:Zn = 1:1)", "cell": {"name": "cell 3, site 128", "atoms_with_no_defect": "Ga36 Zn36 O90", "side_Å": 12.71, "film's_density_g/cm³": 5.17}, "charge": "+1", "hydrogen_is": "a hydroxyl", "atoms_within_4_Å_of_the_defect_or_described_below,_by_their_numbers_in_this_cell,_xyz_in_Å": "H 162: 0.00 0.00 0.00; O 124: 0.97 -0.07 0.10; O 101: -0.87 0.37 -1.60; Ga 33: 0.53 -0.72 -2.23; Ga 4: 1.68 1.53 0.82; Zn 52: 1.32 -2.03 0.42; Zn 66: -0.92 2.20 -0.99; O 103: -0.32 -2.30 1.28; O 128: 0.06 2.62 0.64; Zn 54: -0.41 -1.01 2.69; O 118: 0.40 0.75 2.85; O 112: 1.29 -2.22 -1.54; O 131: 2.59 2.13 -0.74; Zn 37: -0.68 2.37 2.52; O 150: 3.11 0.54 1.62; Zn 55: -2.19 -0.02 -2.91; O 80: -2.33 -2.66 -1.00; O 153: 1.61 0.38 -3.30; Ga 24: -1.70 -3.32 0.63; Ga 26: 2.11 1.97 -2.50; O 84: -0.83 -1.72 -3.35; O 136: -2.50 2.07 2.16; O 135: 0.49 2.92 -2.58", "nuclei": [{"nucleus": "²H of atom 162", "is": "a hydroxyl's H", "neighbours_(and_how_many_O_each_metal_has)": "nearest O at 0.973 and 1.85 Å; its O has Ga at 1.90 Å (5 O), Zn at 2.02 Å (4 O)", "C_Q_MHz": {"r²SCAN": 0.265, "LAK": 0.263, "HSE06": 0.267}, "η": {"r²SCAN": 0.08, "LAK": 0.08, "HSE06": 0.08}}, {"nucleus": "¹⁷O of atom 124", "is": "a hydroxyl's O", "neighbours_(and_how_many_O_each_metal_has)": "Ga at 1.90 Å (5 O), Zn at 2.02 Å (4 O); H at 0.973 Å", "from_the_defect_Å": 0.97, "in_the_perfect_film": "Ga at 1.84 Å (5 O), Ga at 1.88 Å (4 O), Zn at 1.96 Å (4 O)", "moved_from_there_Å": 0.36, "in_the_perfect_film_in_r²SCAN": {"C_Q_MHz": 4.95, "η": 0.48}, "C_Q_MHz": {"r²SCAN": -5.57, "LAK": -5.88, "HSE06": -5.61}, "η": {"r²SCAN": 0.84, "LAK": 0.75, "HSE06": 0.88}}, {"nucleus": "⁷¹Ga of atom 33", "is": "the most changed metal within 4 Å", "neighbours": "O at 1.83, 1.87, 1.88 and 2.03 Å; nearest metal Zn at 2.89 Å", "from_the_defect_Å": 2.4, "in_the_perfect_film": "O at 1.86, 1.86, 1.88 and 1.91 Å; nearest metal Zn at 2.76 Å", "moved_from_there_Å": 0.43, "in_the_perfect_film_in_r²SCAN": {"C_Q_MHz": -20.2, "η": 0.97}, "C_Q_MHz": {"r²SCAN": 28.0, "LAK": 28.4, "HSE06": 29.0}, "η": {"r²SCAN": 0.88, "LAK": 0.87, "HSE06": 0.88}}], "other_atoms_within_4_Å": {"columns": "the atom (and its neighbours), its distance from the defect in Å, C_Q in MHz in the perfect film in r²SCAN, the same here in r²SCAN, LAK and HSE06, and η here in r²SCAN", "rows": ["O 101 (GaZn2) 1.85 4.93 -4.37 -4.19 -4.52 0.95", "Ga 4 (5 O) 2.42 16.6 16.1 16.3 16.6 0.22", "Zn 52 (4 O) 2.46 -22.5 -24.6 -24.7 -25.9 0.46", "Zn 66 (4 O, was 3 O) 2.59 48.8 23.4 24.1 23.9 0.53", "O 103 (GaZn2) 2.65 6.11 6.13 5.71 6.27 0.44", "O 128 (GaZn3) 2.69 2.98 3.46 3.28 3.57 0.23", "Zn 54 (4 O) 2.90 26.8 26.5 26.9 26.9 0.49", "O 118 (GaZn2) 2.97 3.50 3.27 3.08 3.38 0.62", "O 112 (Ga2Zn) 3.00 -4.92 -5.48 -5.20 -5.71 0.71", "O 131 (Ga3Zn) 3.43 -3.02 3.12 2.97 3.24 0.99", "Zn 37 (4 O) 3.53 -17.8 -19.4 -19.5 -20.2 0.89", "O 150 (Ga2Zn) 3.54 -4.50 -4.70 -4.44 -4.87 0.94", "Zn 55 (4 O) 3.64 16.4 32.8 33.3 33.4 0.29", "O 80 (Ga2Zn) 3.68 5.78 5.57 5.21 5.76 0.56", "O 153 (Ga2Zn) 3.69 5.98 6.15 5.76 6.35 0.37", "Ga 24 (4 O) 3.78 12.2 11.8 11.8 12.3 0.43", "Ga 26 (4 O) 3.82 21.0 22.8 22.7 23.4 0.53", "O 84 (Ga3Zn, was Ga2Zn) 3.86 3.64 3.28 3.10 3.42 0.23", "O 136 (GaZn2) 3.90 -4.13 4.50 4.09 4.75 0.94", "O 135 (Ga2Zn2, was Ga2Zn) 3.93 4.00 2.51 2.37 2.66 0.63"]}, "run_times": ["r²SCAN ground state, with core levels and field gradients, in VASP, 2 runs (162 to 163 atoms): 385 to 829 s each on 16 vCPUs (Intel Xeon).", "LAK ground state, with core levels and field gradients, in VASP (163 atoms): 455 s on 16 vCPUs (Intel Xeon).", "HSE06 ground state, with core levels and field gradients, in VASP (163 atoms): 2,950 s on 16 vCPUs (Intel Xeon)."]}